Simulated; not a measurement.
{"formula": "Nb14WRh", "space_group": "Cmmm", "property": "plasma frequency and Fermi velocity", "method": {"name": "r²SCAN", "program": "The DFT code and BoltzTraP2 26.3.1", "known_error": "In our tests on 28 metals, its plasma frequencies missed the measured ones by 13% in the median and were mostly too high, most of all in the magnets Fe and FeSn, at 1.7 and 2.6 times the measured."}, "notes": ["BoltzTraP2 interpolated the bands from 6636 irreducible k-points. The sums over the Fermi surface are at 300 K, without spin–orbit coupling. The plasma frequency is Drude's, unscreened. All electrons are taken to have one mean free path λ, which isn't calculated. Correlations that make electrons heavier are left out."], "values": {"plasma_frequency_eV": 5.81, "rms_fermi_velocity_1e5_m_per_s": 4.88, "resistivity_times_mean_free_path_1e-16_ohm_m2": 7.6, "lowest_plasma_frequency_eV": 4.94, "highest_plasma_frequency_eV": 6.94, "resistivity_times_mean_free_path_along_best_axis_1e-16_ohm_m2": 5.35, "resistivity_times_mean_free_path_along_worst_axis_1e-16_ohm_m2": 10.4}, "structure": {"cell": {"a": 6.525, "b": 9.355, "c": 9.19}, "sites": [["Nb", "2a", 0, 0, 0], ["Nb", "2b", 0.5, 0, 0], ["Nb", "4e", 0.25, 0.25, 0], ["Nb", "4f", 0.25, 0.25, 0.5], ["Nb", "8n", 0, 0.2501, 0.2527], ["Nb", "8o", 0.2523, 0, 0.2575], ["W", "2c", 0.5, 0, 0.5], ["Rh", "2d", 0, 0, 0.5]], "relaxed_in": "r²SCAN", "starting_structure": "a calculated one from the Alexandria database"}, "ground_state": {"method": "r²SCAN", "program": "dft", "energy_above_hull_meV_per_atom": 13, "magnetic_order": "none"}, "notes_on_the_results": {"notes": ["The plasma frequency is 6.94 eV along a, 5.37 along b and 4.94 along c, with a root mean square of 5.81. On their own k-mesh, these sums have 0.95 states per eV and atom at the Fermi level.", "The resistivity times λ is 5.35 × 10⁻¹⁶ Ω m² along a, 8.95 along b and 10.4 along c, with a harmonic mean of 7.60."]}, "run_times": {"this_property": ["r²SCAN single point with band energies, 21 runs (16 atoms, 180 k-points): from 15 s (bands at 55 k-points) to 69 s (bands at 830 k-points) on 16 vCPUs (AMD EPYC), summing to 16 min.", "BoltzTraP2, band interpolation and Boltzmann transport, 5 runs (16 atoms, 16 bands): from 8 s (55 irreducible k-points) to 33 s (2,316 irreducible k-points) on 4 vCPUs (Intel Xeon), summing to 76 s.", "BoltzTraP2, band interpolation and Boltzmann transport (16 atoms, 16 bands, 6,636 irreducible k-points): 3.0 min on 32 vCPUs (AMD EPYC).", "Together these used 6.0 vCPU-hours."]}}